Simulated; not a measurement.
{"material": "rutile TiO₂ with 1 Mg for Ti and 1 O vacancy in 8 formula units, in the lowest arrangement found, as a (101) film clamped to the lattice of SnO₂", "wanted": "its permittivity, soft modes and gap, as a capacitor's dielectric", "series": ["rutile TiO₂ with 1 Mg for Ti and 1 O vacancy in 8 formula units, in the lowest arrangement found, as a (hkl) film clamped to the lattice of SnO₂: the film's plane changes", "rutile TiO₂ with 1 Mg for Ti and 1 O vacancy in 8 formula units, in the lowest arrangement found, as a (101) film clamped to the lattice of an electrode: the electrode changes"], "method": "Plane-wave PAW DFT in VASP 6.6.1 (a patched build, r10), at 0 K and without spin, in a neutral periodic cell, Ti₇MgO₁₅. It has a cutoff of 600 eV, mostly the GW potentials, a correction for Pulay stress, and 16 k-points, moved a quarter of a step off Γ. The learned potential PET-MAD relaxed all 5 distinct arrangements of the added and missing atoms, and the film keeps the stress-free cell's. It then searched for distortions from 33 shaken starts, and PBEsol relaxed its lowest 3 minima and went on from the lowest. The arrangements had two searches, of which the second and longer favoured symmetric ones, and replaced the first only if PBEsol put it 3 meV per formula unit lower. Each functional relaxed the atoms and the lattice itself, and went on downhill wherever a vibration at Γ was unstable, alone or with a strain, whose stiffness was taken from the learned potential. So only distortions with this cell's period were tried. The film is a bulk cell with no surfaces, which can stretch and shear out of its plane. Its strain is counted from the stress-free cell's lattice in the same functional, with the shear that its dopants' order gives it, and is positive in tension. The electrode gives only its lattice, which is relaxed in that functional without spin. The misfit is between the two crystals' lattices, each averaged to its ideal phase's symmetry. Force constants are by central differences: along all 66 directions in PBEsol, and along the soft and polar ones (12 in r²SCAN+rVV10 and 17 in the LDA) in the others, with PBEsol's between the rest. Optical permittivities and Born charges are by perturbation theory, which VASP doesn't have for meta-GGAs. So each permittivity that is labelled r²SCAN+rVV10 has that functional's structure and forces, but PBEsol's optical part and Born charges on that structure. For fields of 1 MV/cm, the atoms are relaxed at fixed strain under the field's forces on their zero-field Born charges, with the symmetry that the field leaves. Gaps are on a finer mesh through Γ. A hybrid's is for the r²SCAN+rVV10 structure, as PBEsol's gap there plus the hybrid's change from it on a coarse mesh. The dielectric-dependent hybrid is PBE0 with its share of exact exchange set to 1 over PBEsol's mean optical permittivity there.", "definitions": "Permittivities are relative and at fixed strain, for one domain with classical ions at 0 K, and have no part from moving walls, hopping defects or carriers. a, b and c are the conventional axes of the ideal rutile structure, as this cell deforms them. Where it shears them, values along a, b and c are along the three perpendicular directions that lie nearest to them. A mean is a third of the trace. A numerical range is for every force constant being 0.1 eV/Å² stiffer or softer, and a permittivity is given as over a value where a direction that carries a dipole is too flat to resolve. The permittivity between two fields is the change in electric displacement over the change in field, each applied to the relaxed cell. An axis's soft mode is the lowest transverse vibration that gives at least a tenth of the ions' permittivity along it, or else the one that gives most. Where several give about a tenth, a slight change in the forces can change which that is. Even with no strain, a film's plane can split equal vibrations, and so their share. A negative frequency is an imaginary one. A polar distortion is one that allows a polarisation which the ions on their ideal sites wouldn't, and may be only a dopant's off-centring. Shifts are from the nearest ideal sites, less the anions' mean shift. Their polarisation has no part from the electrons, and includes that of the atoms that move around a dopant or vacancy, which isn't ferroelectricity. Space groups hold within 0.012 Å, and coordinations are Hoppe's effective ones. A cell's framework is the bonds of the cations on Ti's sites, up to 1.3 times each one's mean length. The cell counts as its phase while it keeps most of the ideal framework's bonds, gains few others, and keeps roughly its shape, so it may be tilted, distorted, or rebuilt around a dopant.", "known_errors": ["Against measurements, where the first method is judged by marks that were set beforehand. In these checks alone, a cell with any polar distortion counts as having a 1/ε of 0, since none of the measured crystals is ferroelectric.", "1/ε of rutile, anatase, SnO₂ and GeO₂ at room temperature, in r²SCAN+rVV10, PBEsol and the LDA: 7 values are off by a mean 27%, 31% and 21%, or with signs −23%, −31% and −19% (mark 20%). That misses.", "1/ε of rutile, titanates and BaZrO₃ under 50 K, in r²SCAN+rVV10, PBEsol and the LDA: 6 values are off by a mean 32%, 49% and 31%, or with signs −27%, −49% and −2.7% (mark 20%). That misses.", "1/ε between undoped oxides or their axes, in r²SCAN+rVV10, PBEsol and the LDA: 20 changes are off by 23%, 24% and 26% of their mean size (mark 50%); the sign is right in 20, 20 and 20 of 20 (mark 80%). That passes. Scored again afterwards, with each polar cell's own permittivity: 20 changes are off by 24%, 26% and 26% of their mean size; the sign is right in 20, 19 and 20 of 20.", "1/ε with doping or alloying, in rutile, perovskites and MgO, where Al in rutile has only a sign, in r²SCAN+rVV10, PBEsol and the LDA: 7 changes are off by 132%, 122% and 136% of their mean size (mark 50%); the sign is right in 8, 5 and 7 of 10 (mark 80%). That misses. Scored again afterwards, with each polar cell's own permittivity: 7 changes are off by 62%, 72% and 63% of their mean size; the sign is right in 8, 6 and 7 of 10.", "Anatase's soft mode under strain, with no measurement on strained rutile, in r²SCAN+rVV10, PBEsol and the LDA: 3 changes are off by 113%, 121% and 62% of their mean size (mark 50%); the sign is right in 3, 3 and 3 of 3 (mark 100%). That misses.", "SrTiO₃'s permittivity between ±1 MV/cm at room temperature, from a fit that is probably extrapolated, and which of two directions in rutile a field lowers more, in r²SCAN+rVV10, PBEsol and the LDA: 1 value is off by 39%, 54% and 17%, or with signs 39%, 54% and 17% (mark 30%); the sign is right in 1, 1 and 1 of 1 (mark 100%). That misses.", "Undoped oxides' soft modes at room temperature, in r²SCAN+rVV10, PBEsol and the LDA: 11 values are off by a mean 17%, 27% and 15%, or with signs −14%, −27% and −9% (mark 15%). That misses.", "Lattice constants from rutile to RuO₂, IrO₂ and SnO₂, in r²SCAN+rVV10, PBEsol and the LDA: 6 changes are off by 10%, 17% and 16% of their mean size (mark 20%); the sign is right in 6, 6 and 6 of 6 (mark 100%). That passes.", "Undoped oxides' lattice constants at room temperature, in r²SCAN+rVV10, PBEsol and the LDA: 12 values are off by a mean 0.2%, 0.3% and 1.2%, or with signs −0.2%, −0.3% and −1.2% (mark 0.5%). That passes.", "Undoped oxides' optical permittivity, which for the first method is PBEsol's on its structure, in r²SCAN+rVV10, PBEsol and the LDA: 7 values are off by a mean 15%, 16% and 15%, or with signs 15%, 16% and 15% (mark 10%). That misses.", "Undoped oxides' gaps, mostly optical ones, in HSE06, the dielectric-dependent hybrid, r²SCAN+rVV10, PBEsol and the LDA: 18 values are off by a mean 8%, 6%, 29%, 42% and 40%, or with signs −2.6%, 3.0%, −29%, −42% and −40% (mark 10%); 11 changes are off by 38%, 20%, 38%, 48% and 43% of their mean size (mark 50%); the sign is right in 10, 11, 10, 9 and 10 of 11 (mark 80%). That passes.", "Undoped rutile TiO₂ is much too soft here. Its permittivity in r²SCAN+rVV10 is about 270 along a and 440 along c, against a measured 90 and 167 at room temperature, and 115 and 251 at 4 K (Samara and Peercy). So it probably turns polar too readily with strain or dopants. In PBEsol even the stress-free crystal distorts, by its vibration at (½, ½, ¼), which the real one doesn't.", "A ferroelectric cell's permittivity is that of one frozen domain. So a dopant or strain that makes it more polar can lower it here, and yet raise it at room temperature, by bringing the Curie point nearer. No such permittivity has a check against measurements.", "A finer k-mesh moved a soft mode's force constant by up to 0.1 eV/Å² in rutile, anatase and SrTiO₃, which is about 3% of a permittivity of 100, and 30% of one of 1,000. Equivalent axes can differ by as much. Four cases were repeated whole on finer meshes, which moved their gaps by under 1%.", "In the first 63 repeats in Quantum ESPRESSO, with other potentials, PBEsol's 1/ε differed by a median 3%. Soft crystals differed more: KTaO₃'s permittivity was about 330 here and 2,500 there, and BaO's 109 and 75.", "A doped cell is one arrangement, and not an average over them. So the arrangement, and the cell's shape, can decide the sign of a change, and of a trend with the share.", "The learned potential slightly favours polar forms. Of the first 135 cells that were searched again from another seed, two ended lower, by 1 and 4 meV per formula unit. "], "doubts": ["Some of these results are doubtful; see the notes after them."], "static_permittivity_normal_to_the_film": {"r²SCAN+rVV10": 86.3, "PBEsol": 102, "LDA": 108}, "static_permittivity_along_a_b_c": {"r²SCAN+rVV10": [67.3, 53.3, 139], "PBEsol": [55.0, 41.9, 161], "LDA": [71.4, 63.0, 148]}, "mean_static_permittivity": {"r²SCAN+rVV10": 86.6, "PBEsol": 85.9, "LDA": 94.1}, "principal_static_permittivities": {"r²SCAN+rVV10": [44.6, 61.9, 153], "PBEsol": [37.1, 51.0, 170], "LDA": [61.3, 68.7, 152]}, "optical_permittivity_along_a_b_c": {"PBEsol on the r²SCAN+rVV10 structure": [5.67, 5.62, 6.64], "PBEsol": [5.55, 5.47, 6.54], "LDA": [5.76, 5.72, 6.74]}, "normal to the film": {"static_permittivity's_numerical_range": {"r²SCAN+rVV10": [81.3, 92.4], "PBEsol": [93.9, 113], "LDA": [100, 118]}, "permittivity_between_fields_of_±1_MV_per_cm": {"r²SCAN+rVV10": 87.0, "PBEsol": 97.8, "LDA": 125}, "polarisation_gained_in_each_field_uC_per_cm2": {"r²SCAN+rVV10": [6.55, 8.69], "PBEsol": [7.57, 9.58], "LDA": [8.03, 13.99]}, "energy_stored_in_each_field_J_per_cm3": {"r²SCAN+rVV10": [3.1, 4.52], "PBEsol": [3.52, 4.83], "LDA": [3.75, 6.06]}}, "soft_mode_along_a_b_c_per_cm": {"r²SCAN+rVV10": [79, 91, 79], "PBEsol": [73, 189, 73], "LDA": [78, 72, 72]}, "its_share_of_the_ions'_permittivity": {"r²SCAN+rVV10": [0.3, 0.12, 0.59], "PBEsol": [0.22, 0.46, 0.73], "LDA": [0.2, 0.12, 0.29]}, "the_cell's_lowest_and_highest_optical_vibration_per_cm": {"PBEsol": [73, 855]}, "gap_eV": {"r²SCAN+rVV10": 2.63, "PBEsol": 2.32, "LDA": 2.24, "HSE06": 3.84, "dielectric-dependent hybrid": 3.8}, "dielectric-dependent_hybrid's_share_of_exact_exchange": 0.167, "space_group": {"r²SCAN+rVV10": "P1, whose arrangement is itself polar", "PBEsol": "P1, whose arrangement is itself polar", "LDA": "P1, whose arrangement is itself polar"}, "a_b_c_A": {"r²SCAN+rVV10": [4.721, 4.748, 2.964], "PBEsol": [4.747, 4.77, 2.954], "LDA": [4.693, 4.725, 2.929]}, "angles_deg": {"r²SCAN+rVV10": [89.6, 93.4, 88.3], "PBEsol": [89.6, 93.6, 88.2], "LDA": [89.7, 93.9, 88.3]}, "volume_per_formula_unit_A3": {"r²SCAN+rVV10": 33.14, "PBEsol": 33.35, "LDA": 32.39}, "mean_polar_shift_of_Ti_along_a_b_c_A": {"r²SCAN+rVV10": [0.072, 0.016, -0.09], "PBEsol": [0.086, 0.011, -0.099], "LDA": [0.066, 0.012, -0.104]}, "polarisation_of_the_ions'_shifts_by_formal_charges_uC_per_cm2": {"r²SCAN+rVV10": 17.7, "PBEsol": 20.1, "LDA": 19.4}, "as_a_film": {"normal_along_a_b_c": [0.54, -0.01, 0.84], "electrode's_a_c_A": {"r²SCAN+rVV10": [4.747, 3.201], "PBEsol": [4.769, 3.211], "LDA": [4.724, 3.192]}, "strain_of_a_c_that_sets_the_plane_percent": {"r²SCAN+rVV10": [3.23, 7.34], "PBEsol": [3.46, 8.01], "LDA": [3.5, 8.13]}, "mean_stress_in_the_plane_GPa": {"r²SCAN+rVV10": 9.0, "PBEsol": 8.3, "LDA": 10.1}, "energy_over_the_stress-free_cell_meV_per_formula_unit": {"r²SCAN+rVV10": 81.1, "PBEsol": 81.9, "LDA": 95.0}}, "what_explains_them_in_r²SCAN+rVV10": {"by_element": {"Mg": {"mean_bond_A": 2.021, "shortest_bond_A": 1.966, "coordination": 4.9, "largest_shift_A": 0.18, "mean_PBEsol_born_charge_along_a_b_c_e": [2.34, 2.28, 2.41]}, "Ti": {"mean_bond_A": 1.933, "shortest_bond_A": 1.722, "coordination": 5.0, "largest_shift_A": 0.45, "mean_PBEsol_born_charge_along_a_b_c_e": [5.13, 5.09, 6.28]}, "O": {"largest_shift_A": 0.2, "mean_PBEsol_born_charge_along_a_b_c_e": [-2.55, -2.53, -3.09]}}, "framework's_bonds": {"ideal": 45, "lost": 0, "new": 0}, "cations_on_the_sites_beside_each_anion_vacancy": ["Mg Ti Ti"], "valence_edge": {"over_the_mean_potential_at_the_oxygen_cores_eV": 122.54, "elements'_shares": {"O": 0.97}}, "conduction_edge": {"over_the_mean_potential_at_the_oxygen_cores_eV": 125.17, "elements'_shares": {"Ti": 0.95, "O": 0.05}}}, "changes": {"from": "rutile TiO₂ with 1 Mg for Ti and 1 O vacancy in 8 formula units, in the lowest arrangement found, stress-free", "1000 over the mean static permittivity": {"r²SCAN+rVV10": -1.1, "PBEsol": 2.0, "LDA": -3.6, "methods_agree_on_the_sign": "no"}, "the gap, in eV": {"r²SCAN+rVV10": 0.05, "PBEsol": 0.11, "LDA": 0.05, "HSE06": 0.06, "dielectric-dependent hybrid": 0.15, "methods_agree_on_the_sign": "yes"}}, "r²SCAN+rVV10_structure": {"cell_A": [[4.776, 4.824, -0.233], [4.654, -4.67, -0.237], [-4.653, -0.112, -5.692]], "fractional_positions": {"Mg": "0.3435 0.8594 0.7252", "Ti": "0.1481 0.6388 0.2665; 0.8924 0.4029 0.7782; 0.2196 0.2610 0.5059; 0.6164 0.1473 0.2927; 0.0654 0.0035 0.0043; 0.7597 0.7601 0.4951; 0.5113 0.4791 0.9865", "O": "0.3747 0.1841 0.7531; 0.3609 0.5550 0.7388; 0.0270 0.7327 0.4735; 0.4342 0.7382 0.4778; 0.1206 0.3073 0.2389; 0.1158 0.9287 0.2428; 0.1858 0.4967 0.9952; 0.8772 0.0630 0.7535; 0.8835 0.6888 0.7622; 0.5541 0.2547 0.5132; 0.9346 0.2509 0.4994; 0.6220 0.4236 0.2474; 0.3348 0.0062 0.0133; 0.6290 0.8262 0.2445; 0.7944 0.4919 0.9919"}}, "notes_on_the_results": {"doubts": ["The dopants have one of several orientations to the film, the same at every strain. In the stress-free cell, PBEsol's permittivity is 113 normal to this plane, and 113 to 133 over the planes that are equivalent without dopants or distortions.", "Since the film keeps the shear of its dopants' order, lengths in its plane differ by up to 1.1% in r²SCAN+rVV10 from those of an unsheared film on that electrode, whose permittivity could differ by tens of percent.", "In the LDA a field of 1 MV/cm seems to switch the cell to another polarisation or form, which may even lie slightly lower, so the permittivity between the fields includes that jump, and may not be reversible.", "In r²SCAN+rVV10, PBEsol and the LDA the cell is polar, so its permittivity may be a frozen ferroelectric's, and far from that at room temperature."]}, "run_times": ["a search with the learned potential PET-MAD, 3 runs (12 to 23 atoms): 35 to 81 s each on 16 vCPUs (AMD EPYC, Intel Xeon).", "a search with the learned potential PET-MAD (23 atoms): 130 s on 32 vCPUs (AMD EPYC).", "PBEsol relaxation in VASP, 9 runs (12 to 23 atoms): 206 to 473 s each on 16 vCPUs (AMD EPYC, Intel Xeon).", "PBEsol forces on displaced atoms in VASP, 16 runs (23 atoms): 739 to 1,459 s each on 16 vCPUs (AMD EPYC, Intel Xeon).", "r²SCAN+rVV10 relaxation in VASP, 3 runs (12 to 23 atoms): 706 to 1,300 s each on 16 vCPUs (AMD EPYC, Intel Xeon).", "PBEsol permittivity and Born charges by perturbation theory in VASP, 3 runs (23 atoms): 782 to 849 s each on 16 vCPUs (Intel Xeon).", "r²SCAN+rVV10 forces on displaced atoms in VASP, 12 runs (23 atoms): 435 to 1,053 s each on 16 vCPUs (AMD EPYC, Intel Xeon).", "r²SCAN+rVV10 relaxation under constant forces in VASP, 3 runs (23 atoms): 1,258 to 1,589 s each on 16 vCPUs (AMD EPYC).", "r²SCAN+rVV10 levels on a fine mesh in VASP (23 atoms): 425 s on 16 vCPUs (AMD EPYC).", "PBEsol relaxation under constant forces in VASP, 2 runs (23 atoms): 350 to 461 s each on 16 vCPUs (AMD EPYC).", "PBEsol levels on a fine mesh in VASP, 3 runs (23 atoms): 266 to 324 s each on 16 vCPUs (AMD EPYC).", "LDA relaxation in VASP, 3 runs (12 to 23 atoms): 390 to 656 s each on 16 vCPUs (AMD EPYC, Intel Xeon).", "LDA forces on displaced atoms in VASP, 5 runs (23 atoms): 150 to 1,042 s each on 16 vCPUs (AMD EPYC).", "LDA permittivity and Born charges by perturbation theory in VASP (23 atoms): 618 s on 16 vCPUs (Intel Xeon).", "LDA relaxation under constant forces in VASP, 2 runs (23 atoms): 406 to 788 s each on 16 vCPUs (AMD EPYC).", "LDA levels on a fine mesh in VASP (23 atoms): 402 s on 16 vCPUs (AMD EPYC).", "HSE06 single point in VASP, 2 runs (23 atoms): 557 to 743 s each on 32 vCPUs (AMD EPYC).", "dielectric-dependent hybrid single point in VASP (23 atoms): 562 s on 32 vCPUs (AMD EPYC)."]}